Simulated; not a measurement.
{"molecule": "Mo(O2CH)3", "what": "How tris(formato)molybdenum ionises, takes up an electron and breaks into ions, in the gas", "formula": "C3H3MoO6", "ligands": {"O2CH": "formato"}, "about": "Each species is calculated as one molecule in vacuum, in its lowest form found. Molecules are chosen to fill series, and some have never been made.", "series": ["The ions of M(O2CH)3, in the gas", "The ions of MoX3, in the gas", "The ions of Mo(O2CH)ₙ, in the gas", "Ions by the loss of O2CH from M(O2CH)3, in the gas", "Ions by the loss of X from MoX3, in the gas", "Ions by the loss of O2CH from Mo(O2CH)ₙ, in the gas"], "method": {"program": "PySCF 2.15.1, with density fitting. Our own code converges most of its orbitals, by direct minimisation, moves the atoms, and does some of its sums in a faster order.", "structures": "Relaxed in ωB97X-D3(BJ) and def2-TZVP (def2-SVP on C and H past 12 atoms), with core potentials beyond Kr, and with diffuse s and p functions for an anion. Differences of its forces gave the harmonic vibrations. Hirshfeld's charges and spins rest on spherical, spin-restricted Hartree–Fock atoms in their ground configurations, with fractional fillings.", "search": "A neutral's shapes, conformers and spins were searched with the learned potential OrbMol-v2, and then with DFT. Each ion was relaxed in its likely spins, first in def2-SVP, from the neutral's structure, from forms that the potential proposed and, with up to 8 atoms, from stretched and bent ones. It's the lowest form that any start reached, even if its bonds changed. Other isomers weren't searched for, and may lie lower.", "energies": "Differences of single points on those structures, with all electrons and scalar relativity (X2C), in x2c-TZVPPall with diffuse s, p and d functions (on H, x2c-TZVPall with a diffuse s). Each electronic state is the lowest found in ωB97X-D3(BJ), and the other methods start from it. Open shells are unrestricted, and so is a singlet where that was found to lower it. The main method is ωB97M-V, whose VV10 term is added after convergence, and B2GP-PLYP is a double hybrid. Each species has the spin that is lowest in ωB97M-V, unless all three other functionals put another lower. PBE0, and r²SCAN more so, tend to spread a hole or an extra electron too widely, which makes such ions too stable. An anion counts only if it holds its electron, in ωB97M-V and at its own structure, since the energy of one that doesn't depends on the basis.", "shared_terms": "Every method's value includes the same spin–orbit shift, from two-component X2C with Boettger's screening, in a split-valence basis, with 30% exact and 70% non-collinear Slater exchange, whose spin part is scaled where a transition metal's spin would otherwise change. In tests that scaling itself lowered a state by up to 0.14 eV (2% of an ionisation energy), and which states had it isn't recorded. The shift can also miss much of a degenerate level's lowering, which matters most in small radicals of heavy metals. Adiabatic values and thresholds are for 0 K, with the same unscaled zero-point energies. Vertical ones have none. An affinity is positive where the anion lies below the neutral.", "neutrals_whose_search_was_refined_in_PBE0-D3(BJ)_in_dft": ["O2CH"]}, "checks_against_measurements": ["On 24 measured vertical ionisation energies of transition metals' compounds (d⁰ and d¹⁰ halides and oxides, metallocenes and two carbonyls), ωB97M-V is off by a mean of 0.22 eV (2.3%), which passes the limit of 5% that was set beforehand, as do its trends. It had no case like this one, so this counts as unchecked.", "On 23 measured adiabatic ionisation energies of transition metals' compounds (small oxides, carbonyls, Cp compounds and three monofluorides), ωB97M-V is off by a mean of 0.22 eV (2.9%), which passes the limit of 5% that was set beforehand, as do its trends. It had no case like this one, so this counts as unchecked.", "On 36 measured adiabatic electron affinities of transition metals' compounds (mostly oxides and carbonyls, with only two halides), ωB97M-V is off by a mean of 0.20 eV (9.8%), which passes the limit of 12% that was set beforehand, as do its trends. It had no case like this one, so this counts as unchecked.", "On 14 measured vertical detachment energies (two thirds of them of metal halides' closed-shell anions), ωB97M-V is off by a mean of 0.13 eV (2.7%), but that is too few to judge. It gave no value for 1 more. Its mean signed error is -2.0%, and its largest is 0.22 eV. Its differences between related molecules are 17% off, and 5 of the 5 that are clearly not zero have the right sign. The other methods' mean errors are PBE0-D3(BJ) 11.1% on 14, r²SCAN-D4 15.0% on 14, B2GP-PLYP-D3(BJ) 5.4% on 14, CCSD(T) 1.2% on 14.", "On 16 measured thresholds of dissociative ionisation (of halomethanes, three hydrides and three carbonyls), ωB97M-V is off by a mean of 0.25 eV (2.1%), which passes the limit of 3% that was set beforehand, as do its trends. It had no case like this one, so this counts as unchecked.", "Vertical affinities and the other thresholds have no check of their own."], "check_of_the_search": "120 of these molecules, of up to 25 atoms, were drawn at random and calculated again from other starts, with twice the search. Of 63 main-group ones, 59 kept their ionisation energies and adiabatic affinity within 0.05 eV (about 0.5% of an ionisation energy), and in 1 a value changed by over 0.2 eV or only one search found the ion. Of 57 with a transition metal, 54 kept their ionisation energies and adiabatic affinity within 0.05 eV (about 0.5% of an ionisation energy), and in none a value changed by over 0.2 eV or only one search found the ion.", "check_in_a_second_code": "Psi4 1.11 repeated ωB97M-V's single points for 56 small molecules drawn at random, from its own first guess and with no search for the electronic state. Of 99 adiabatic ionisation energies and affinities, 88 agree within 0.02 eV (about 0.2% of an ionisation energy, or 1% of an affinity), and 9 differ by over 0.1 eV. In 8 of those Psi4's total energies are the higher, as they would be if it stopped in a higher state. The median difference is 0.3 meV. ", "doubts": ["Some of these results are doubtful; see the notes after them."], "ionisation": {"vertical_ionisation_energy": {"eV": {"ωB97M-V": 8.87, "PBE0-D3(BJ)": 8.78, "r²SCAN-D4": 8.57, "B2GP-PLYP-D3(BJ)": 8.79}, "agreement": "They agree on its sign, and span 0.30 eV (3% of ωB97M-V's).", "of_which_eV": {"spin–orbit": -0.01}}, "adiabatic_ionisation_energy": {"eV": {"ωB97M-V": 8.11, "PBE0-D3(BJ)": 8.03, "r²SCAN-D4": 7.89, "B2GP-PLYP-D3(BJ)": 8.05}, "agreement": "They agree on its sign, and span 0.22 eV (3% of ωB97M-V's).", "of_which_eV": {"zero-point": 0.0, "spin–orbit": 0.0}}, "the_ion's_relaxation_from_the_neutral's_structure_in_ωB97M-V_eV": -0.77, "the_orbital_that_is_emptied_in_ωB97M-V": {"percent_on": {"Mo 4d": 79, "O 2p": 15}, "rms_radius_Å": 1.3, "without_that_electron_it_is_a": "triplet"}}, "attachment": {"vertical_electron_affinity": {"eV": {"ωB97M-V": 0.36, "PBE0-D3(BJ)": 0.31, "r²SCAN-D4": 0.35, "B2GP-PLYP-D3(BJ)": 0.29}, "agreement": "They agree on its sign, and span 0.07 eV (19% of ωB97M-V's).", "of_which_eV": {"spin–orbit": 0.01}}, "adiabatic_electron_affinity": {"eV": {"ωB97M-V": 1.18, "PBE0-D3(BJ)": 1.25, "r²SCAN-D4": 1.12, "B2GP-PLYP-D3(BJ)": 1.26}, "agreement": "They agree on its sign, and span 0.14 eV (12% of ωB97M-V's).", "of_which_eV": {"zero-point": 0.09, "spin–orbit": 0.0}}, "anion's_vertical_detachment_energy": {"eV": {"ωB97M-V": 3.31, "PBE0-D3(BJ)": 3.34, "r²SCAN-D4": 3.26, "B2GP-PLYP-D3(BJ)": 3.38}, "agreement": "They agree on its sign, and span 0.12 eV (4% of ωB97M-V's).", "of_which_eV": {"spin–orbit": -0.01}}, "the_ion's_relaxation_from_the_neutral's_structure_in_ωB97M-V_eV": -0.74, "the_extra_electron's_orbital_in_the_relaxed_anion_in_ωB97M-V": {"percent_on": {"Mo 4d": 75, "O 2p": 14, "Mo 5s": 5}, "rms_radius_Å": 1.5, "without_that_electron_it_is_a": "quartet"}}, "breaking": {"a_threshold_is": "The least energy that an electron has to bring, for two parts at rest in their lowest forms. An ion can appear later than that, since no barrier or rate of breaking is calculated, and attachment happens only at the molecule's resonances, which aren't calculated either. A negative threshold means that the step gives out energy. To break a bond into neutrals or an ion pair, an electron usually has to excite the molecule first, which can take several eV more than the energy given. Only the breaks that are listed were calculated, and another, such as one within a ligand or the loss of H2 or HX, may need less.", "breaks": [{"parts": [{"species": "Mo(O2CH)2", "name": "bis(formato)molybdenum", "spins": {"Mo(O2CH)2": "quintet", "Mo(O2CH)2⁺": "quartet", "Mo(O2CH)2⁻": "sextet"}, "in_ωB97M-V_eV": {"adiabatic ionisation energy": 7.93, "adiabatic electron affinity, to Mo(O2CH)2⁻ (rearranged)": 0.59}, "notes": ["Mo(O2CH)2⁻ has 2 stretched or broken Mo–O bonds (3.10 Å).", "In the search's def2-SVP, the lowest form with the neutral's bonds is a quartet 0.3 eV higher, which may not be a minimum."]}, {"species": "O2CH", "name": "the neutral radical of the formato ligand", "spins": {"O2CH": "doublet", "O2CH⁺": "singlet", "O2CH⁻": "singlet"}, "in_ωB97M-V_eV": {"adiabatic ionisation energy, to O2CH⁺ (rearranged)": 7.45, "adiabatic electron affinity": 3.5}, "notes": ["O2CH⁺ has 1 stretched or broken C–H bond (1.91 Å) and 1 new O–H contact at a bonding distance (0.99 Å).", "In the search's def2-SVP, the lowest form with the neutral's bonds is a triplet 4.2 eV higher, which may not be a minimum."]}], "thresholds": [{"bond dissociation energy at 0 K": "Mo(O2CH)3 → Mo(O2CH)2 + O2CH", "eV": {"ωB97M-V": 4.23, "PBE0-D3(BJ)": 3.95, "r²SCAN-D4": 3.99, "B2GP-PLYP-D3(BJ)": 4.28}, "agreement": "They agree on its sign, and span 0.33 eV (8% of ωB97M-V's).", "of_which_eV": {"zero-point": -0.19, "spin–orbit": 0.0}}, {"dissociative ionisation": "e⁻ + Mo(O2CH)3 → Mo(O2CH)2⁺ + O2CH + 2 e⁻", "eV": {"ωB97M-V": 12.16, "PBE0-D3(BJ)": 11.87, "r²SCAN-D4": 11.81, "B2GP-PLYP-D3(BJ)": 12.23}, "agreement": "They agree on its sign, and span 0.42 eV (3% of ωB97M-V's).", "of_which_eV": {"zero-point": -0.18, "spin–orbit": 0.0}, "dissociation_energy_of_Mo(O2CH)3⁺_into_these_in_ωB97M-V_eV": 4.05}, {"dissociative ionisation": "e⁻ + Mo(O2CH)3 → Mo(O2CH)2 + O2CH⁺ (rearranged) + 2 e⁻", "eV": {"ωB97M-V": 11.67, "PBE0-D3(BJ)": 11.6, "r²SCAN-D4": 11.79, "B2GP-PLYP-D3(BJ)": 11.64}, "agreement": "They agree on its sign, and span 0.19 eV (2% of ωB97M-V's).", "of_which_eV": {"zero-point": -0.09, "spin–orbit": 0.0}, "dissociation_energy_of_Mo(O2CH)3⁺_into_these_in_ωB97M-V_eV": 3.56}, {"dissociative attachment": "e⁻ + Mo(O2CH)3 → Mo(O2CH)2⁻ (rearranged) + O2CH", "eV": {"ωB97M-V": 3.63, "PBE0-D3(BJ)": 3.22, "r²SCAN-D4": 3.25, "B2GP-PLYP-D3(BJ)": 3.63}, "agreement": "They agree on its sign, and span 0.41 eV (11% of ωB97M-V's).", "of_which_eV": {"zero-point": -0.27, "spin–orbit": 0.0}, "dissociation_energy_of_Mo(O2CH)3⁻_into_these_in_ωB97M-V_eV": 4.81}, {"dissociative attachment": "e⁻ + Mo(O2CH)3 → Mo(O2CH)2 + O2CH⁻", "eV": {"ωB97M-V": 0.73, "PBE0-D3(BJ)": 0.61, "r²SCAN-D4": 0.78, "B2GP-PLYP-D3(BJ)": 0.67}, "agreement": "They agree on its sign, and span 0.17 eV (23% of ωB97M-V's).", "of_which_eV": {"zero-point": -0.13, "spin–orbit": 0.0}, "dissociation_energy_of_Mo(O2CH)3⁻_into_these_in_ωB97M-V_eV": 1.91}, {"ion pair": "e⁻ + Mo(O2CH)3 → Mo(O2CH)2⁺ + O2CH⁻ + e⁻", "eV": {"ωB97M-V": 8.66, "PBE0-D3(BJ)": 8.53, "r²SCAN-D4": 8.61, "B2GP-PLYP-D3(BJ)": 8.62}, "agreement": "They agree on its sign, and span 0.13 eV (2% of ωB97M-V's).", "of_which_eV": {"zero-point": -0.12, "spin–orbit": 0.0}}]}], "notes": ["In ωB97M-V the lowest dissociative ionisation here is e⁻ + Mo(O2CH)3 → Mo(O2CH)2 + O2CH⁺ (rearranged) + 2 e⁻, at 11.67 eV. It's the lowest in the other methods too.", "Of the thresholds given, the lowest whose ion keeps its own bonds is e⁻ + Mo(O2CH)3 → Mo(O2CH)2⁺ + O2CH + 2 e⁻, at 12.16 eV.", "In ωB97M-V the lowest dissociative attachment here is e⁻ + Mo(O2CH)3 → Mo(O2CH)2 + O2CH⁻, at 0.73 eV. It's the lowest in the other methods too."]}, "structures": [{"species": "Mo(O2CH)3", "spin": "quartet", "⟨S²⟩_in_ωB97M-V": 3.76, "spins_relaxed": ["doublet", "quartet"], "starts_relaxed": {"by the learned potential": 38, "by DFT": 3}, "in_ωB97X-D3(BJ)": {"parts": [{"part": "Mo", "count": 1, "Hirshfeld_charge_e": 0.71, "Hirshfeld_spin": 2.62}, {"part": "O2CH", "count": 3, "distances_Å": {"Mo–O": [2.141, 2.141]}, "Hirshfeld_charge_e": -0.24, "Hirshfeld_spin": 0.13}], "angles_degrees": {"O–Mo–O": [61, 89, 106, 163]}, "zero_point_energy_eV": 1.992, "atoms_Å": "Mo 0.000 0.000 0.000; O -0.373 0.037 -2.108; C -0.105 -1.200 -2.175; O 0.216 -1.815 -1.115; H -0.152 -1.733 -3.142; O 0.080 2.051 0.611; C 1.272 2.128 0.189; O 1.805 1.102 -0.332; H 1.838 3.073 0.273; O -1.779 -0.797 0.886; C -1.168 -0.928 1.989; O 0.048 -0.579 2.060; H -1.688 -1.339 2.873"}}, {"species": "Mo(O2CH)3⁺", "spin": "triplet", "⟨S²⟩_in_ωB97M-V": 2.01, "spins_relaxed": ["singlet", "triplet", "quintet"], "electronic_energies_of_other_low_spins_over_this_one_eV": {"singlet": {"ωB97M-V": 0.38, "PBE0-D3(BJ)": 0.39, "r²SCAN-D4": 0.41, "B2GP-PLYP-D3(BJ)": 0.41, "note": "This is a mixture of spins (⟨S²⟩ is 1.00 in ωB97M-V), so the pure singlet's gap may differ much. It's probably about twice as large."}}, "starts_relaxed": {"by the learned potential": 60, "by DFT": 6}, "in_ωB97X-D3(BJ)": {"parts": [{"part": "Mo", "count": 1, "Hirshfeld_charge_e": 0.97, "Hirshfeld_spin": 1.74}, {"part": "O2CH", "count": 2, "distances_Å": {"Mo–O": [1.993, 2.117]}, "Hirshfeld_charge_e": 0.01, "Hirshfeld_spin": 0.09}, {"part": "O2CH", "count": 1, "distances_Å": {"Mo–O": [2.056, 2.062]}, "Hirshfeld_charge_e": 0.0, "Hirshfeld_spin": 0.09}], "angles_degrees": {"O–Mo–O": [63, 88, 89, 93, 95, 112, 126, 143, 144, 171]}, "zero_point_energy_eV": 1.995, "atoms_Å": "Mo 0.000 0.000 0.000; O -0.440 0.227 -2.059; C 0.216 -0.820 -2.281; O 0.739 -1.381 -1.231; H 0.355 -1.254 -3.285; O -0.010 2.018 0.393; C 1.237 2.104 0.156; O 1.791 1.007 -0.170; H 1.791 3.054 0.227; O -1.655 -0.175 1.101; C -0.985 -0.477 2.174; O 0.264 -0.511 2.036; H -1.501 -0.683 3.126"}}, {"species": "Mo(O2CH)3⁻", "spin": "quintet", "⟨S²⟩_in_ωB97M-V": 6.01, "spins_relaxed": ["singlet", "triplet", "quintet"], "starts_relaxed": {"by the learned potential": 84, "by DFT": 7}, "in_ωB97X-D3(BJ)": {"parts": [{"part": "Mo", "count": 1, "Hirshfeld_charge_e": 0.52, "Hirshfeld_spin": 3.58}, {"part": "O2CH", "count": 1, "distances_Å": {"Mo–O": [2.246, 2.247]}, "Hirshfeld_charge_e": -0.43, "Hirshfeld_spin": 0.15}, {"part": "O2CH", "count": 2, "distances_Å": {"Mo–O": [2.105, 3.054]}, "Hirshfeld_charge_e": -0.54, "Hirshfeld_spin": 0.14}], "angles_degrees": {"O–Mo–O": [47, 59, 90, 93, 98, 105, 127, 130, 164]}, "zero_point_energy_eV": 1.9, "atoms_Å": "Mo 0.000 0.000 0.000; O -0.271 -1.901 -1.166; C -0.267 -1.236 -2.239; O -0.136 0.019 -2.242; H -0.382 -1.771 -3.207; O 0.231 2.017 0.559; C 1.443 2.444 0.564; O 2.450 1.803 0.268; H 1.539 3.516 0.871; O -2.164 -0.504 2.107; C -1.057 -0.694 2.608; O 0.081 -0.587 2.020; H -0.978 -0.997 3.682"}}], "notes_on_the_results": {"doubts": ["The quartet of Mo(O2CH)2⁻ lies too close to its sextet to be sure of its spin."]}, "run_times": ["search over shapes, conformers and spins, with the learned potential OrbMol-v2, 2 runs (9 to 13 atoms): 28 to 45 s each on 4 vCPUs (AMD EPYC).", "ωB97X-D3(BJ) relaxations of a neutral species, with its vibrations, and its single points in four functionals and with spin–orbit coupling, and its ions at that structure, its Hartree–Fock orbitals and its dipole in small fields, in PySCF, 2 runs (9 to 13 atoms): 1,481 to 2,905 s each on 8 vCPUs (AMD EPYC, Intel Xeon).", "search over the ions' shapes, conformers and spins, with the learned potential OrbMol-v2, 3 runs (4 to 13 atoms): 30 to 136 s each on 4 vCPUs (AMD EPYC).", "ωB97X-D3(BJ) relaxations of a cation, with its vibrations, and its single points in four functionals and with spin–orbit coupling, in PySCF, 2 runs (9 to 13 atoms): 1,745 to 2,351 s each on 8 vCPUs (AMD EPYC).", "ωB97X-D3(BJ) relaxations of an anion, with its vibrations, and its single points in four functionals and with spin–orbit coupling, in PySCF, 2 runs (9 to 13 atoms): 1,427 to 2,521 s each on 8 vCPUs (AMD EPYC, Intel Xeon).", "ωB97X-D3(BJ) relaxations of a neutral species, with its vibrations, and its single points in four functionals and with spin–orbit coupling, and its ions at that structure, its Hartree–Fock orbitals and its dipole in small fields, in PySCF (4 atoms): 156 s on 4 vCPUs (AMD EPYC).", "ωB97X-D3(BJ) relaxations of a cation, with its vibrations, and its single points in four functionals and with spin–orbit coupling, in PySCF (4 atoms): 100 s on 4 vCPUs (AMD EPYC).", "ωB97X-D3(BJ) relaxations of an anion, with its vibrations, and its single points in four functionals and with spin–orbit coupling, in PySCF (4 atoms): 104 s on 4 vCPUs (AMD EPYC)."]}